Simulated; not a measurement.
{"formula": "Na2Ni2FeO6", "space_group": "C2/m", "property": "electric field gradients and quadrupole couplings", "method": {"name": "r²SCAN+U (U = 2.4 eV on Ni and 2.5 eV on Fe)", "program": "our DFT code", "known_error": "In our tests on 74 crystals, none a known magnet or with a U, 83 quadrupole couplings lay typically 10% from the measured ones, but small ones can be far off, and in four salts with nearly degenerate d orbitals Fe's Mössbauer splittings were mostly 1.6 to 3 times too large."}, "notes": ["The gradients are for atoms at rest. Vzz is the tensor's principal value of largest size. A coupling is the size of eQVzz/h, for the isotope's tabulated quadrupole moment Q (Stone, IAEA, INDC(NDS)-0833, 2021). A site's number counts its element's sites in the structure's order.", "The gradient at Ni is less sure than the known error says. In our repeats of gradients over 0.3 × 10²¹ V/m² that passed our other checks, our DFT code's and VASP's sizes differed by over a quarter at 17 of 48 sites of Ni and 12 of 44 of Ir, against 4% of all others.", "The gradients are those of the magnetic state, whose order, uneven filling of the orbitals or slight distortion can give a site a gradient or an asymmetry that the structure's symmetry forbids. Where it makes a site's atoms differ, the largest is given. An NQR line leaves out the hyperfine field of that order, which would split it.", "The remaining notes are on the crystal's structure and ground state.", "In our tests on oxides, the gap in r²SCAN with a U missed measured ones by 0.5 eV on average, and was about as often too wide as too narrow.", "r²SCAN+U can choose the wrong magnetic order, or give one to a crystal that really has none."], "caution": "Some of these results are doubtful; see the notes after them.", "structure": {"cell": {"a": 5.288, "b": 8.338, "c": 5.751, "beta": 110.55}, "sites": [["Na", "4g", 0, 0.175, 0], ["Ni", "4h", 0, 0.3352, 0.5], ["Fe", "2c", 0, 0, 0.5], ["O", "4i", 0.2802, 0, 0.3089], ["O", "8j", 0.2093, 0.1656, 0.6896]], "relaxed_in": "r²SCAN+U (U = 2.4 eV on Ni and 2.5 eV on Fe)", "starting_structure": "a calculated one from the Open Quantum Materials Database"}, "values": {"sites": {"Na": {"Vzz_1e21_V_per_m2": -1.24, "asymmetry": 0.05, "Vzz_axis": "at 41° to its shortest bond (to O)", "isotope": "23Na", "quadrupole_coupling_size_MHz": 3.11, "highest_NQR_line_MHz": 1.56}, "Ni": {"Vzz_1e21_V_per_m2": -1.46, "asymmetry": 0.93, "isotope": "61Ni", "quadrupole_coupling_size_MHz": 5.7, "highest_NQR_line_MHz": 3.24}, "Fe": {"Vzz_1e21_V_per_m2": 2.26, "asymmetry": 0.94}, "O1": {"Vzz_1e21_V_per_m2": -6.57, "asymmetry": 0.05, "isotope": "17O", "quadrupole_coupling_size_MHz": 4.07, "highest_NQR_line_MHz": 1.22}, "O2": {"Vzz_1e21_V_per_m2": -5.02, "asymmetry": 0.36, "isotope": "17O", "quadrupole_coupling_size_MHz": 3.11, "highest_NQR_line_MHz": 0.91}}}, "ground_state": {"method": "r²SCAN+U", "program": "our DFT code", "energy_above_hull_meV_per_atom": 28, "magnetic_order": "antiferromagnetic", "kind_of_order_is_decided_in_this_method": false}, "notes_on_the_results": {"notes": ["Where the asymmetry is near 1, Vzz's sign and axis say little.", "The remaining notes are on the crystal's structure and ground state.", "The magnetic order is undecided, since the lowest states are too close to rank with confidence.", "The gap depends on the order: in r²SCAN+U and on the same k-points, another state, with a net moment of 2.0 μB per formula unit, has a gap that is 0.12 eV narrower.", "The electrons with a U may settle in several states, and this is the lowest that a search found in this cell."]}, "run_times": {"this_property": ["Our DFT code, r²SCAN+U single point with electric field gradients (22 atoms, 192 k-points, spin-polarised): 39 s on 16 vCPUs (Intel Xeon)."]}}